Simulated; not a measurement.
{"formula": "KAmSe4", "space_group": "P4/nbm", "property": "orbital make-up of the electronic states", "method": {"name": "r²SCAN+rVV10, with Löwdin's projections of the states", "program": "our DFT code", "known_error": "In our tests on 61 crystals, our DFT code and VASP agreed within 0.05 eV on a centre and 1 point on a share nine times in ten, but another choice of orbitals often changes a share by 10 to 60% of itself, and typically moves a centre by 0.1 eV, or by 0.3 for an early metal's d and 0.7 for a metal's p."}, "notes": ["Our DFT code projects the states on free atoms' orbitals, made orthogonal by Löwdin's method, and our own script averages over energy, so counts and shares are approximate.", "A shell's centre is the mean energy of the middle 80% of its filled states, over all its element's atoms, and its marks are the means around their 10% and 90% points. Its count includes its share of the bonds, so a formally empty shell has one too.", "Energies are from the Fermi level, and states are counted down to −12 eV, or −17 for K 3p, Am 6d and Se 4p. A shell may have gaps between its marks, so its centre is a mean and needn't be a level. Weight in a distant band can pull a mark far out, and the centre too.", "In reality the 5f states of Am are much changed by spin–orbit coupling and by correlation, which are left out, so their figures are only a rough guide.", "Densities of states are of both spins, and are converged to about 5%, except beside narrow peaks and in dips. Those at the Fermi level are averaged over about 0.1 eV, so beside a steep edge they take in its tail.", "The empty d shell of K isn't projected on, though those of Ca, Sr and Ba are. So the other atoms' figures take in part of that weight, and can read up to about a fifth higher than they would beside one of those three.", "The rest of the states lies in shells that aren't named, such as most elements' outer s, or in no orbital, as between the atoms. Most metals' empty p shells aren't projected on, so their neighbours' counts and shares take in part of that weight.", "The d shell of Am is wide enough to take in part of the neighbours' states, so its weight in the filled states and at the Fermi level can be too high.", "These states are calculated without spin–orbit coupling, which would split Se 4p.", "The remaining notes are on the crystal's structure and ground state.", "Nearly all the compounds of Am from which the hull is built are copies of like elements' compounds, so a missing competing phase is likelier than usual.", "A partly filled 5f shell has several states in r²SCAN, and a calculation can end in one that is up to 0.1 eV per atom above the lowest, with another gap and another ranking of the magnetic orders. In our tests against measurement, r²SCAN bound trivalent americium too weakly, by about 0.8 eV for each Am atom, and tetravalent by 0.4. So it can make americium divalent where it really isn't.", "The ground state's moments on americium are the spins alone, without the orbital moments that spin–orbit coupling brings. In trivalent americium, the usual kind, the orbital moment cancels the spin, so americium may really have no moment.", "r²SCAN puts the filled 5f levels of americium too high and the empty ones too low, which can close a gap, and then makes its magnetic order unreliable.", "r²SCAN+rVV10 can give a metal moments that are too large, or that the real one lacks, and can choose the wrong order."], "caution": "The crystal's structure or ground state is in some doubt; see the notes after the results.", "values": {"filled_shells": {"K 3p": {"electrons_per_atom": 6.0, "centre_eV": -13.73, "lower_mark_eV": -13.9, "upper_mark_eV": -13.6}, "Am 6d": {"electrons_per_atom": 2.0, "centre_eV": null, "lower_mark_eV": null, "upper_mark_eV": -0.9}, "Am 5f": {"electrons_per_atom": 6.5, "centre_eV": -0.61, "lower_mark_eV": -1.4, "upper_mark_eV": -0.2}, "Se 4p": {"electrons_per_atom": 4.4, "centre_eV": -2.75, "lower_mark_eV": -5.2, "upper_mark_eV": -0.9}}, "states_at_the_fermi_level_per_eV_per_atom": 0.32, "mean_states_per_eV_per_atom_in_ranges_from_the_fermi_level": {"−1.5 to 0 eV": 1.21, "−0.3 to 0 eV": 0.86, "0 to 0.3 eV": 0.39, "0 to 1.5 eV": 0.11}, "shares_at_the_fermi_level_percent": {"Am 5f": 65, "Se 4p": 29, "Am 6d": 4, "the rest": 2}, "states_at_the_fermi_level_per_eV_per_atom_of_its_element": {"Am 6d": 0.081, "Am 5f": 1.27, "Se 4p": 0.14}}, "structure": {"origin_choice": 2, "cell": {"a": 6.253, "c": 8.326}, "sites": [["K", "2a", 0.25, 0.25, 0], ["Am", "2b", 0.25, 0.25, 0.5], ["Se", "8m", 0.1149, 0.8851, 0.2832]], "relaxed_in": "r²SCAN+rVV10", "starting_structure": "a calculated one, made by putting other elements into a structure from the Materials Project or the Crystallography Open Database, with its cell estimated from like compounds, by learned potentials and a fit to DFT's volumes"}, "ground_state": {"method": "r²SCAN+rVV10", "program": "our DFT code", "energy_above_hull_meV_per_atom": 0, "magnetic_order": "ferromagnetic", "kind_of_order_is_decided_in_this_method": false}, "notes_on_the_results": {"notes": ["Part of Am 6d lies far down, among the s bands, which pull its lower mark down to −13.6 eV, and can pull its centre too, which comes out at −4.64 eV, so neither is given as a value.", "Within 1.5 eV of the Fermi level the density of states, per eV and atom and averaged over about 0.1 eV, is highest (2.06) at −0.65 eV. It stays above half of that from −0.83 to −0.18 eV. Within 1.5 eV of the Fermi level it is lowest (0.009) at +1.30 eV.", "The remaining notes are on the crystal's structure and ground state.", "The magnetic order is undecided, since the lowest states are too close to rank with confidence.", "Spin–orbit coupling takes the ground state's density of states at the Fermi level from 0.32 to 0.58 per eV per atom. So large a change may come from a sharp peak, and is then unreliable."]}, "run_times": {"this_property": ["Our DFT code, r²SCAN+rVV10 single point with density of states (12 atoms, 180 k-points, 968-point k-mesh for the density of states, spin-polarised): 95 s on 16 vCPUs (Intel Xeon)."]}}